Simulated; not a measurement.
{"formula": "Ca3Au", "space_group": "Pnma", "property": "surface energy and work function", "of": {"face": "(0 0 1)", "termination": "2 Ca, with Ca at 0.14 Å beneath it as cut"}, "method": {"name": "r²SCAN on a slab", "program": "dft", "known_error": "In our r²SCAN tests, work functions were 0.2 eV too low on average and up to 0.7 (37 faces of 16 crystals), and five elements' mean surface energies within 21% of measurement; compounds' are untested."}, "notes": ["The surface stress is rough: in our test on one face of a metal, it went from 0.8 to 1.9 N/m with the mesh and the thickness.", "The cut breaks 15.6 Ca–Ca (3.76 to 3.90 Å) and 7.8 Ca–Au (3.02 to 3.12 Å) bonds per nm², for the two new faces together.", "The slab is bare and stoichiometric. A learned potential (PET-OMat) chose its cut and starting positions, from which r²SCAN relaxed it. A reconstruction may have been missed, and no other thickness was tried.", "The values leave out spin–orbit coupling."], "values": {"surface_energy_J_per_m2": 0.69, "work_function_eV": 2.68, "tensile_surface_stress_averaged_over_directions_N_per_m": 0.5, "outer_atoms_move_out_from_slab_middle_A": {"Ca": -0.04}}, "structure": {"cell": {"a": 7.765, "b": 9.936, "c": 6.831}, "sites": [["Ca", "4c", 0.0367, 0.25, 0.1449], ["Ca", "8d", 0.1732, 0.0654, 0.6655], ["Au", "4c", 0.3774, 0.25, 0.9523]], "relaxed_in": "r²SCAN", "starting_structure": "a measured one from the Crystallography Open Database", "slab": {"atoms": 32, "thickness_A": 13.7, "surface_cell": {"a": 7.77, "b": 9.94, "gamma": 90.0}}}, "ground_state": {"method": "r²SCAN", "program": "dft", "energy_above_hull_meV_per_atom": 1, "magnetic_order": "none"}, "notes_on_the_results": {"notes": ["Another cut of this face gives 0.67 J/m²."]}, "run_times": {"this_property": ["The learned potential PET-OMat, first guess at the structure, which DFT may not use (16 atoms): 11 s on 4 vCPUs (AMD EPYC).", "The learned potential PET-OMat, screening and relaxations of candidate slabs, 3 runs (at most 112 atoms): from 61 s (1 face) to 4.1 min (14 faces) on 16 vCPUs (AMD EPYC), summing to 6.8 min.", "r²SCAN relaxation in a fixed cell, 5 runs (cell with vacuum, 4 steps): from 56 s (32 atoms, 30 k-points) to 4.5 min (64 atoms, 12 k-points) on 16 vCPUs (AMD EPYC), summing to 9.8 min.", "r²SCAN single point, 9 runs: from 28 s (16 atoms, 432 k-points) to 4.5 min (64 atoms, 24 k-points, cell with vacuum) on 16 vCPUs (AMD EPYC), summing to 12 min.", "Together these used 7.7 vCPU-hours.", "These runs were for 5 cuts of its faces together."]}}